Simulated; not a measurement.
{"film": "NiSi", "face": "NiSi(111)", "precursor": "NiCp2", "co_reactants": ["SiH4", "H2"], "abbreviations": {"CpH": "cyclopentadiene, C5H6", "Cp": "cyclopentadienyl, C5H5"}, "about": "A calculated cycle of thermal atomic layer deposition (ALD), in growth on one face of the film itself, so it says nothing of nucleation on another material. Its values are calculated, and use a measurement only where they say so. The precursor and the process may never have been tried, and volatility wasn't calculated. * marks an adsorbed species, (g) a gas and (s) a solid. Formulas show which atoms are joined, and no multiple bonds.", "caveat": "In rev-vdW-DF2's tests of this slab with Cl, CO and an adatom, a finer k-mesh than the energies' moved an energy of adsorption by up to 0.01 eV (0.8%), a wider cell (where the site was the same) by 0.009 eV (0.7%), and more held layers by 0.03 eV (2.3%), where the percentages are of those energies' mean size.", "series": ["Thermal ALD on NiSi(111) with SiH4 and then H2, in which the metal's precursor changes", "Thermal ALD on NiSi(111) from NiCp2, in which the co-reactant changes", "Thermal ALD from NiCp2 and SiH4 and then H2, in which the film or its face changes"], "conditions": "NiCp2 at 10 Pa for 2 s, then SiH4 at 100 Pa for 10 s, then H2 at 100 Pa for 10 s, each followed by 5 s in vacuum.", "method": {"slab": "The slab was cut from the crystal at rev-vdW-DF2's lattice (a = 5.156, b = 3.364, c = 5.600 Å), and is 8.2 Å thick, with its lowest 57% of atoms held and Ni and Si outermost. In rev-vdW-DF2 it had the lowest surface energy, by only 1 to 3%, of 39 endings of 9 low-index faces that aren't polar, each in its smallest cell, at chemical potentials midway between those of the film's equilibria with its two neighbouring solids.", "dft": "Plane-wave PAW DFT in our DFT code. Each adsorbed fragment and each step was calculated alone on a slab about 11 to 14 Å wide. Learned potentials proposed poses and paths, and rev-vdW-DF2 gave the structures and the adsorbates' harmonic vibrations. r²SCAN+rVV10, optB88-vdW and RPBE are single points on those. optB88-vdW is close kin to rev-vdW-DF2, so their agreement shows little. RPBE has no dispersion, and can leave a molecule unbound on those structures, which acts as a false barrier to its landing, so its kinetics means little for bulky precursors.", "network": "The steps were listed by rule: the loss of each ligand, the scissions of small fragments, chosen transfers of H and of ligands, and the ways to volatile products. A step outside that list may be faster. A metal complex or silane that any of our cycles doses is taken only in the pose in which it lands, even where a step makes it on the face. Some have a form that is lower by 0.2 to about 2 eV, so such a step can be far too slow. A larger ligand breaks down only by the one or two routes that a rough search with the learned potential PET-MAD found easiest, and takes H in one order. That choice matters: for one Ru precursor, adding other cycles' carbon fragments cut the growth 7 to 600 times, and the precursor's own deposition thousands of times.", "rates": "Harmonic transition-state theory, on the adsorbates' own modes less a saddle's lowest, with those under 50 cm⁻¹ raised to that, and ideal gases with their full entropy. There's no tunnelling, and equivalent paths count once. Diffusion and a molecule's landing in its adsorbed state are assumed to have no barrier. An atom joins or leaves a solid, with no barrier, as a bare adatom. On a flat face a lone one usually lies well above the solid, so the last ligand may leave more easily at a real step or island. A metal atom can also do so with one of the face's O, as at a kink, and in a further run with one halogen. Either can give etching, which may or may not be real. Where DFT's layers of a compound film's own elements, or of Al or Zn, gather into islands, atoms also pass straight between those and the solids, which can speed etching as well as growth, though a step's values are a lone adatom's. Other atoms first have to leave theirs.", "simulation": "Our own mean-field rate equations, with 15 sites a nm² and nothing fitted to measurements, ran from the clean face for up to 100 cycles. Residues can go on building up for thousands, so even a growth that isn't marked as still changing may later fall, or stop. By-products never return, one with a metal, Si or B but no C or H leaves no faster than its vapour pressure in that functional allows (where it isn't also a reactant, and the calculated solids and 100 Pa of O2 can make it up; RPBE's is often many powers of ten above the others', and can give false etching), and the face keeps its structure. In a cycle, residues stay on top and block the face, and a solid that their chemical potentials favour is only noted. The precursor was also run by itself, on the steps that all its cycles on this face share, and once more with its metal's carbides, nitrides, oxides and phosphides free to grow and one atomic layer of the film within reach. Any carbon of its own can also become graphite, with no barrier, in a third such run, and in no other. In those three its own O, and its N except on a nitride, are crowded as its other fragments are. No other solid has a surface of its own, so the model can miss the growth of an oxide that ends a real window. The cycles ended sooner only where they repeated exactly, or were very slow to integrate. Any others are marked as still changing if their deposit varied by over 5% plus 0.005 atoms a nm² in the last 30, unless they swing. A swing's mean can depend on the time steps. The metal and each calculated compound of the film's two elements can grow, with no barrier to nucleation or to mixing, though a bare metal atom reaches a compound only through its pure solid, and one atomic layer of the earlier film can react in each cycle, or in the whole of a reactant's run by itself. Many windows rest on that depth. Si or B that nothing takes up stays adsorbed, so its dose limits itself by assumption. Bare foreign adatoms that are under 1e-20 a site name no solid, unless the face also holds islands of them, or bare carbon chains.", "crowding": "A fragment's binding weakens as in DFT's layers of it, or of one with the same two or more atoms other than H, and steeply beyond the densest, which a small cell can make too sharp for a large ligand. Any other, and NH3, is raised by the layer's spreading pressure times its van der Waals footprint, and if it's volatile by at most its binding. Any attraction in DFT's layers is left out, unless single atoms gather into islands. A gas with a calculated vapour pressure counts as volatile above 1e-4 Pa, a sharp switch that can itself start or stop the growth. Only this cycle's own layers lend their curves, so another cycle on this face may crowd the same fragment differently. A molecule that may lie on top of the layer takes almost no room, so one that evaporates slowly can pile up past a layer. A metal complex's saddle is raised as its reactants are, and any other by the mean of its two sides. There are no hydrogen bonds between unlike species, so NH3 and H2O are hindered too much. In 5678 of our rev-vdW-DF2 calculations of a fragment or a saddle in a layer of another, made after this rule was chosen, the mean rise was 0.52 eV, and 0.80 eV by this rule, whose mean error was 0.50 eV (77% of the rises' mean size). 40% of those layers were of O, CO, Cl or F, and 75% on pure metals. A full layer can jam, since a step's products need their whole size in it, which can give a false lack of growth. Growth can be very sensitive to those sizes: making one residue 7% smaller cut one cycle's a hundredfold, and giving fragments that differ only in H their own sizes, in place of one, moved some onsets by over 200 K, in several functionals alike. The model also assumes that H crowds only H, that bare metal atoms crowd only each other, that a co-reactant's own O, N, halogen, Si, B, Al or Zn species crowd only each other (but for O beside a halide or oxide precursor), and that all the rest crowd each other. In DFT's layers those groups do crowd each other. The assumption stands in for a real layer's defects and for reactions on top of it, so the groups' amounts can add up to more than a real face holds. One further run has a single group. Where a layer was calculated in two cells, and its lone fragment binds more strongly in the wider one than in the narrower, that gain is left out, as is any smaller repulsion."}, "checks_against_measurements": ["This model missed our pass mark against published processes (70% of each outcome right, and temperatures within 50 K, better than guessing their median and 75% in order). So did an earlier version, whose cases guided its changes. It ran at its own doses, on flat faces, and is fitted to no case, but wasn't built blind to any. Growth counted, self-limited or not, at any temperature that the paper tried, unless one foreign solid stayed favoured. The figures are rev-vdW-DF2's. Its new cases are too few for a pass. Of 6 processes that grew the metal, it grew it in 3, but all of those are just old cases with one more dose. In 6 that grew an oxide or a nitride, it grew no metal, but nothing else either. For 7 precursors, its temperatures of decomposition were a mean 219 K from the published ones (42% of the absolute temperature; +162 K with its sign), or 120 K (23%; +40 K) if their carbon can become graphite, against 85 K for guessing their median. Many of the published ones are only upper bounds, and one is disputed. On the old cases, which are no test of the changes, it grew the metal in 19 of the 24 that did (RPBE in 4, and rev-vdW-DF2 in 2 if every adsorbate crowds every other), and wrongly in 3 of the 11 that didn't. It was off by 78 K (16%; +58 K) in 18 lowest reported temperatures of growth, against 47 K for guessing, and by 267 K (50%; +255 K) in 8 of decomposition, or 126 K (24%; +37 K) with graphite, against 86 K. Temperatures outside 50 to 650 °C count as those ends, and without graphite 9 of the 15 precursors didn't decompose below 650 °C. Most of the processes that grew the metal burn the ligands of Ru, Rh or Ir, and none confirms the model's growth from a chloride, or of a silicide or an aluminide.", "Against the tabulated enthalpies of 26 whole reactions of 12 precursors (halides, carbonyls and RuO₄), for each molecule of precursor, the mean absolute error was 1.57 eV (47% of the mean size) in rev-vdW-DF2, 1.59 (47%) in r²SCAN+rVV10, 1.94 (57%) in optB88-vdW and 1.76 (52%) in RPBE. Every one was too far uphill in every method, so the methods' spread doesn't show this error. VASP repeated three of them in all but RPBE, and was a further 0.05 to 0.36 eV uphill (2% to 13% of the error). In rev-vdW-DF2, 93 differences between them of over 0.3 eV (5.1 on average) were 15% off, and 95% had the right sign. So rev-vdW-DF2 missed our pass mark (0.5 eV and 15%). For 3 that burn two precursors' ligands, the mean absolute error was 5.53 eV (8.9% of the mean size) in rev-vdW-DF2, 4.46 (7.1%) in r²SCAN+rVV10, 5.67 (9.1%) in optB88-vdW and 4.88 (7.8%) in RPBE. So rev-vdW-DF2 missed our pass mark (the same).", "Against 15 barriers of small molecules on Ru, Rh, Ir and NiAl, derived from measurements (three are those of functionals that match molecular beams, one of them RPBE), the mean absolute error was 0.41 eV (46% of the mean size) in rev-vdW-DF2, 0.50 (55%) in r²SCAN+rVV10, 0.35 (39%) in optB88-vdW and 0.16 (18%) in RPBE. On average rev-vdW-DF2 put the 7 from the gas 0.56 eV (77%) too low, the 5 splittings on the surface 0.29 eV (31%) too low and the 3 recombinations 0.28 eV (22%) too high. In rev-vdW-DF2, 29 differences between them of over 0.2 eV (0.87 on average) were 58% off, and 86% had the right sign. So rev-vdW-DF2 missed our pass mark (0.2 eV and 25%, with differences under 50% off and 85% right in sign). RPBE met it. Trends between faces are barely tested. No measured case had a halogen, a precursor or a large ligand, or was on Mo or a silicide.", "Against 9 binding energies of H, O and small molecules on Ru, Rh and Ir, derived from measurements, the mean absolute error was 0.33 eV (29% of the mean size) in rev-vdW-DF2, 0.49 (43%) in r²SCAN+rVV10, 0.33 (29%) in optB88-vdW and 0.29 (25%) in RPBE. In rev-vdW-DF2, all of them were too strong. RPBE's error is mostly that of NH₃ and two alkanes, which it binds too weakly or not at all. In rev-vdW-DF2, 7 differences between them of over 0.2 eV (0.61 on average) were 25% off, and 100% had the right sign. So rev-vdW-DF2 missed our pass mark (0.2 eV and 25%, with differences under 50% off and 85% right in sign). Trends between faces are barely tested. No measured case had a halogen, a precursor or a large ligand, or was on Mo or a compound."], "this_network": {"fragments": 47, "steps": {"with a saddle": 62, "with no saddle on their lowest proposed path": 1}, "layers": 12}, "how_steps_are_given": "Each functional's list is the reaction energy and the barrier (electronic, in eV), and log10 of the rate constant per second at 200, 300 and 400 °C. All are for the bare face, and count from reactants that lie apart, so crowding changes them. A rate is the constant times each reactant's coverage, and a landing's is for one site at its dose's pressure. The bonds and the prefactor are rev-vdW-DF2's, and the prefactor goes with the electronic barrier at 300 °C. The lists of fastest steps rank only scissions, chosen transfers and desorption, and not additions or most other reverse steps, which may be faster.", "cycle": {"simulation": "rev-vdW-DF2's at 475 °C", "outcome": "self-limited growth, off the film's composition, with solid SiC favoured", "its last cycle's balance for each Ni atom, to two figures, without traces but with side reactions, which an endless supply of gas can make huge": "NiCp2(g) + 2 SiH4(g) → NiSi2(s) + 0.8 CpH(g) + 2.5 C2H4(g) + 0.46 C2H2(g) + 1.1 H2(g)", "route": "One closed route along that cycle's net flows, for one unit of NiSi2. Others run beside it, so its net reaction needn't be the balance. On balance this route takes up no H2.", "net": {"reaction": "NiCp2(g) + 2 SiH4(g) → NiSi2(s) + 1/2 CpH(g) + 15/4 C2H4(g)", "electronic energy, and free energy at 200, 300 and 400 °C with each gas at 1 bar, in eV": {"rev-vdW-DF2": [-2.52, -3.09, -3.31, -3.51], "r²SCAN+rVV10": [-2.3, -2.88, -3.09, -3.3], "optB88-vdW": [-2.31, -2.89, -3.1, -3.31], "RPBE": [-2.56, -3.14, -3.35, -3.56]}, "agreement": "The functionals agree on the sign at 300 °C, where they differ by up to 0.26 eV, or 8% of its mean size.", "by_other_methods": {"about": "Enthalpy at 298 K, partly from measurement. The gases and the solid's free atoms are in each method, in Gaussians, with rev-vdW-DF2's vibrations. The atoms condense by their elements' measured enthalpies of sublimation (CRC Handbook, 2000), and a compound forms from its elements in rev-vdW-DF2. It has no spin–orbit coupling, whose lowering of a heavy atom would put deposition further downhill. No rate or simulation uses it. Against the tabulated enthalpies of 12 reductions of gaseous halides and oxides by H₂, the mean absolute error was 0.46 eV (20% of the mean size) in ωB97M-V, 0.55 (23%) in ωB97M(2) and 0.35 (15%) in CCSD(T). So ωB97M-V missed our pass mark (0.5 eV and 15%). On the 26 reactions by which the slabs' methods were checked, the mean absolute error was 0.72 eV (21% of the mean size) in ωB97M-V, 0.85 (25%) in ωB97M(2) and 0.32 (9.4%) in CCSD(T). On the 3 that burn ligands, the mean absolute error was 1.68 eV (2.7% of the mean size) in ωB97M-V, 1.68 (2.7%) in ωB97M(2) and 0.32 (2.1%) in CCSD(T) (on the 1 that gave a value). No scored case had Rh or Ir. The double hybrid ωB97M(2) can break down on Ni and Co complexes: it gives 4.0 eV for Ni(CO)4 → Ni + 4 CO, over twice CCSD(T)'s 1.9. No scored case had Co.", "enthalpy_at_25_°C_eV": {"CCSD(T)": -1.86, "ωB97M-V": -2.22, "ωB97M(2)": -1.29}}}, "doses": [{"dose": "NiCp2", "sum": "NiCp2(g) + 2 Si* → NiSi2(s) + 1/2 CpH(g) + 3/2 cyclo[CCCHCHCH]* + 5/4 H2(g)", "steps": [{"step": "NiCp2(g) → NiCp2*", "rev-vdW-DF2": [-1.91, 0.0, 3.8, 3.7, 3.7], "r²SCAN+rVV10": [-1.77, 0.0, 3.8, 3.7, 3.7], "optB88-vdW": [-1.91, 0.0, 3.8, 3.7, 3.7], "RPBE": [-0.67, 0.0, 3.8, 3.3, 2.6]}, {"step": "NiCp2* → Ni(cyclo[CCHCHCHCH])(Cp)* + H*", "rev-vdW-DF2": [-1.8, 0.97, 4.0, 5.6, 6.7], "r²SCAN+rVV10": [-1.97, 0.92, 4.6, 6.1, 7.1], "optB88-vdW": [-1.86, 0.99, 3.8, 5.4, 6.6], "RPBE": [-1.19, 1.13, 2.3, 4.2, 5.5], "bonds_at_the_saddle": "C–H 1.59 Å", "log10_prefactor": 14.1}, {"step": "Ni(cyclo[CCHCHCHCH])(Cp)* → Ni(Cp)* + cyclo[CCHCHCHCH]*", "rev-vdW-DF2": [-0.51, 0.06, 11.9, 12.0, 12.1], "r²SCAN+rVV10": [-0.65, 0.07, 11.8, 11.9, 12.0], "optB88-vdW": [-0.42, 0.02, 12.3, 12.4, 12.4], "RPBE": [-0.65, 0.0, 12.7, 12.6, 12.6], "bonds_at_the_saddle": "Ni–C 2.81 Å", "log10_prefactor": 12.5}, {"step": "Ni(Cp)* → Ni* + (Cp)*", "rev-vdW-DF2": [-0.29, 1.06, 1.6, 3.6, 4.9], "r²SCAN+rVV10": [-0.38, 1.1, 1.3, 3.3, 4.7], "optB88-vdW": [-0.23, 1.04, 1.9, 3.8, 5.2], "RPBE": [-0.02, 1.24, -0.3, 2.0, 3.6], "bonds_at_the_saddle": "Ni–C 2.95 Å", "log10_prefactor": 12.9}, {"step": "(Cp)* → cyclo[CCHCHCHCH]* + H*", "times": "1/2", "rev-vdW-DF2": [0.35, 1.64, -2.6, 0.2, 2.2], "r²SCAN+rVV10": [0.31, 1.68, -3.1, -0.1, 1.9], "optB88-vdW": [0.28, 1.65, -2.8, 0.1, 2.1], "RPBE": [0.14, 1.78, -4.1, -1.0, 1.1], "bonds_at_the_saddle": "C–H 1.87 Å", "log10_prefactor": 14.6}, {"step": "cyclo[CCHCHCHCH]* → cyclo[CCCHCHCH]* + H*", "times": "3/2", "rev-vdW-DF2": [-0.51, 0.87, 5.7, 7.0, 7.9], "r²SCAN+rVV10": [-0.6, 0.93, 5.0, 6.5, 7.5], "optB88-vdW": [-0.53, 0.92, 5.1, 6.6, 7.6], "RPBE": [-0.54, 0.88, 5.5, 6.8, 7.8], "bonds_at_the_saddle": "C–H 1.49 Å", "log10_prefactor": 14.6}, {"step": "(Cp)* + H* → CpH*", "times": "1/2", "rev-vdW-DF2": [0.35, 1.22, 0.4, 2.6, 4.1], "r²SCAN+rVV10": [0.45, 1.38, -1.3, 1.2, 3.0], "optB88-vdW": [0.37, 1.24, 0.2, 2.4, 4.0], "RPBE": [0.32, 1.19, 0.7, 2.9, 4.4], "bonds_at_the_saddle": "C–H 1.46 Å", "log10_prefactor": 13.3}, {"step": "CpH* → CpH(g)", "times": "1/2", "rev-vdW-DF2": [1.98, 1.98, -1.5, 2.1, 4.6], "r²SCAN+rVV10": [2.3, 2.3, -4.9, -0.7, 2.2], "optB88-vdW": [1.89, 1.89, -0.5, 2.9, 5.2], "RPBE": [0.78, 0.78, 11.3, 12.7, 13.1], "log10_prefactor": 19.5}, {"step": "2 H* → H2*", "times": "5/4", "rev-vdW-DF2": [1.15, 1.33, -0.4, 2.0, 3.7], "r²SCAN+rVV10": [1.43, 1.52, -2.3, 0.4, 2.3], "optB88-vdW": [1.15, 1.39, -1.0, 1.5, 3.2], "RPBE": [1.08, 1.35, -0.6, 1.8, 3.5], "bonds_at_the_saddle": "H–H 0.88 Å", "log10_prefactor": 13.7}, {"step": "H2* → H2(g)", "times": "5/4", "rev-vdW-DF2": [0.07, 0.07, 10.9, 10.9, 10.8], "r²SCAN+rVV10": [0.06, 0.06, 11.0, 11.0, 10.9], "optB88-vdW": [0.08, 0.08, 10.7, 10.7, 10.7], "RPBE": [-0.02, 0.0, 11.8, 11.6, 11.4], "log10_prefactor": 11.5}, {"step": "Ni* → Ni(s)", "reaction_energy_eV": {"rev-vdW-DF2": 0.51, "r²SCAN+rVV10": 0.51, "optB88-vdW": 0.49, "RPBE": 0.59}}, {"step": "1/2 Ni(s) + Si* → 1/2 NiSi2(s)", "times": "2", "reaction_energy_eV": {"rev-vdW-DF2": -0.02, "r²SCAN+rVV10": 0.07, "optB88-vdW": -0.04, "RPBE": 0.0}}]}, {"dose": "SiH4", "sum": "2 SiH4(g) → 4 H2(g) + 2 Si*", "steps": [{"step": "SiH4(g) → SiH4*", "times": "2", "rev-vdW-DF2": [-0.27, 0.0, 5.2, 5.1, 5.1], "r²SCAN+rVV10": [-0.28, 0.0, 5.2, 5.1, 5.1], "optB88-vdW": [-0.31, 0.0, 5.2, 5.1, 5.1], "RPBE": [0.13, 0.13, 2.6, 3.0, 3.4]}, {"step": "SiH4* → SiH3* + H*", "times": "2", "rev-vdW-DF2": [-1.21, 0.2, 9.3, 9.7, 9.9], "r²SCAN+rVV10": [-1.43, 0.15, 9.8, 10.1, 10.3], "optB88-vdW": [-1.19, 0.25, 8.8, 9.2, 9.5], "RPBE": [-1.19, 0.25, 8.8, 9.2, 9.5], "bonds_at_the_saddle": "Si–H 1.55 Å", "log10_prefactor": 11.4}, {"step": "SiH3* → SiH2* + H*", "times": "2", "rev-vdW-DF2": [-0.44, 0.41, 8.4, 9.1, 9.5], "r²SCAN+rVV10": [-0.56, 0.31, 9.4, 9.9, 10.3], "optB88-vdW": [-0.39, 0.54, 7.0, 7.9, 8.6], "RPBE": [-0.4, 0.5, 7.4, 8.2, 8.8], "bonds_at_the_saddle": "Si–H 2.18 Å", "log10_prefactor": 12.6}, {"step": "SiH2* → SiH* + H*", "times": "2", "rev-vdW-DF2": [-0.92, 0.3, 9.6, 10.0, 10.4], "r²SCAN+rVV10": [-1.16, 0.25, 10.1, 10.5, 10.8], "optB88-vdW": [-0.81, 0.41, 8.3, 9.0, 9.5], "RPBE": [-0.87, 0.34, 9.1, 9.6, 10.0], "bonds_at_the_saddle": "Si–H 1.81 Å", "log10_prefactor": 12.7}, {"step": "SiH* → Si* + H*", "times": "2", "rev-vdW-DF2": [-0.28, 0.56, 7.5, 8.5, 9.2], "r²SCAN+rVV10": [-0.32, 0.56, 7.5, 8.5, 9.2], "optB88-vdW": [-0.27, 0.62, 6.9, 8.0, 8.8], "RPBE": [-0.26, 0.6, 7.1, 8.2, 8.9], "bonds_at_the_saddle": "Si–H 2.02 Å", "log10_prefactor": 13.5}, {"step": "2 H* → H2*", "times": "4", "values": "as above"}, {"step": "H2* → H2(g)", "times": "4", "values": "as above"}]}, {"dose": "H2", "sum": "3/2 cyclo[CCCHCHCH]* + 21/4 H2(g) → 15/4 C2H4(g)", "steps": [{"step": "cyclo[CCCHCHCH]* → CHCHCHCC*", "times": "3/2", "rev-vdW-DF2": [0.7, 2.16, -9.4, -5.5, -2.7], "r²SCAN+rVV10": [0.67, 2.22, -10.1, -6.0, -3.2], "optB88-vdW": [0.69, 2.11, -8.9, -5.1, -2.4], "RPBE": [0.99, 2.29, -10.8, -6.7, -3.7], "bonds_at_the_saddle": "C–C 2.09 Å", "log10_prefactor": 13.5}, {"step": "CHCHCHCC* → CHCHCH* + C2*", "times": "3/2", "rev-vdW-DF2": [-0.01, 1.52, -3.0, -0.2, 1.7], "r²SCAN+rVV10": [-0.2, 1.47, -2.4, 0.2, 2.1], "optB88-vdW": [-0.03, 1.54, -3.2, -0.4, 1.6], "RPBE": [-0.01, 1.61, -3.9, -1.0, 1.1], "bonds_at_the_saddle": "C–C 2.18 Å", "log10_prefactor": 13.2}, {"step": "CHCHCH* → C2H2* + CH*", "times": "3/2", "rev-vdW-DF2": [0.18, 1.6, -3.5, -0.6, 1.4], "r²SCAN+rVV10": [0.06, 1.6, -3.4, -0.6, 1.4], "optB88-vdW": [0.27, 1.67, -4.2, -1.2, 0.9], "RPBE": [0.25, 1.78, -5.3, -2.2, 0.1], "bonds_at_the_saddle": "C–C 2.24 Å", "log10_prefactor": 13.5}, {"step": "H2(g) → H2*", "times": "21/4", "rev-vdW-DF2": [-0.07, 0.0, 5.8, 5.7, 5.7], "r²SCAN+rVV10": [-0.06, 0.0, 5.8, 5.7, 5.7], "optB88-vdW": [-0.08, 0.0, 5.8, 5.7, 5.7], "RPBE": [0.02, 0.02, 5.8, 5.7, 5.7]}, {"step": "H2* → 2 H*", "times": "21/4", "rev-vdW-DF2": [-1.15, 0.18, 7.8, 8.0, 8.2], "r²SCAN+rVV10": [-1.43, 0.09, 8.8, 8.9, 8.9], "optB88-vdW": [-1.15, 0.25, 7.1, 7.5, 7.7], "RPBE": [-1.08, 0.28, 6.8, 7.2, 7.5], "bonds_at_the_saddle": "H–H 0.88 Å", "log10_prefactor": 9.6}, {"step": "C2* + H* → CHC*", "times": "3/2", "rev-vdW-DF2": [0.03, 1.0, 3.3, 5.1, 6.3], "r²SCAN+rVV10": [0.16, 1.08, 2.5, 4.4, 5.8], "optB88-vdW": [0.06, 1.07, 2.5, 4.5, 5.8], "RPBE": [-0.04, 1.09, 2.3, 4.3, 5.7], "bonds_at_the_saddle": "C–H 1.85 Å", "log10_prefactor": 13.9}, {"step": "CHC* + H* → C2H2*", "times": "3/2", "rev-vdW-DF2": [-0.7, 1.15, 1.6, 3.6, 5.1], "r²SCAN+rVV10": [-0.73, 1.25, 0.6, 2.8, 4.4], "optB88-vdW": [-0.7, 1.21, 1.0, 3.2, 4.7], "RPBE": [-0.82, 1.25, 0.6, 2.8, 4.3], "bonds_at_the_saddle": "C–H 1.88 Å", "log10_prefactor": 13.8}, {"step": "2 CH* → C2H2*", "times": "3/4", "rev-vdW-DF2": [-0.19, 1.48, -3.1, -0.3, 1.6], "r²SCAN+rVV10": [-0.15, 1.59, -4.2, -1.2, 0.9], "optB88-vdW": [-0.2, 1.5, -3.3, -0.5, 1.5], "RPBE": [-0.3, 1.45, -2.7, 0.0, 1.9], "bonds_at_the_saddle": "C–C 2.11 Å", "log10_prefactor": 12.7}, {"step": "C2H2* + H* → CH2CH*", "times": "15/4", "rev-vdW-DF2": [-0.23, 1.06, 2.0, 3.9, 5.3], "r²SCAN+rVV10": [-0.15, 1.23, 0.3, 2.5, 4.1], "optB88-vdW": [-0.24, 1.14, 1.2, 3.3, 4.7], "RPBE": [-0.23, 1.26, -0.1, 2.2, 3.8], "bonds_at_the_saddle": "C–H 1.83 Å", "log10_prefactor": 13.3}, {"step": "CH2CH* + H* → C2H4*", "times": "15/4", "rev-vdW-DF2": [0.35, 1.72, -4.4, -1.3, 0.9], "r²SCAN+rVV10": [0.5, 1.9, -6.4, -2.9, -0.4], "optB88-vdW": [0.34, 1.72, -4.4, -1.3, 0.9], "RPBE": [0.27, 1.77, -5.0, -1.7, 0.5], "bonds_at_the_saddle": "C–H 1.88 Å", "log10_prefactor": 13.9}, {"step": "C2H4* → C2H4(g)", "times": "15/4", "rev-vdW-DF2": [1.76, 1.76, -0.8, 2.3, 4.5], "r²SCAN+rVV10": [2.01, 2.01, -3.6, 0.0, 2.5], "optB88-vdW": [1.74, 1.74, -0.6, 2.5, 4.6], "RPBE": [1.14, 1.14, 5.7, 7.7, 9.1], "log10_prefactor": 17.7}]}]}, "competing_reactions": {"fastest_steps_of_each_reactant_and_ligand": {"NiCp2*": [{"step": "NiCp2* → Ni(cyclo[CCHCHCHCH])(Cp)* + H*", "values": "as above"}, {"step": "NiCp2* → NiCp2(g)", "rev-vdW-DF2": [1.91, 1.91, -0.8, 2.6, 5.0], "r²SCAN+rVV10": [1.77, 1.77, 0.7, 3.8, 6.0], "optB88-vdW": [1.91, 1.91, -0.8, 2.6, 5.0], "RPBE": [0.67, 0.67, 12.4, 13.1, 13.1], "log10_prefactor": 19.4}, {"step": "NiCp2* → Ni(Cp)* + (Cp)*", "rev-vdW-DF2": [-2.66, 1.35, -0.8, 1.7, 3.4], "r²SCAN+rVV10": [-2.93, 1.48, -2.2, 0.5, 2.4], "optB88-vdW": [-2.57, 1.35, -0.7, 1.7, 3.4], "RPBE": [-1.98, 1.57, -3.1, -0.3, 1.7], "bonds_at_the_saddle": "Ni–C 2.01 Å", "log10_prefactor": 13.5}], "SiH4*": [{"step": "SiH4* → SiH4(g)", "rev-vdW-DF2": [0.27, 0.27, 11.3, 11.6, 11.8], "r²SCAN+rVV10": [0.28, 0.28, 11.2, 11.5, 11.7], "optB88-vdW": [0.31, 0.31, 10.9, 11.3, 11.5], "RPBE": [-0.13, 0.0, 13.0, 13.1, 13.1], "log10_prefactor": 14.0}, {"step": "SiH4* → SiH3* + H*", "values": "as above"}], "H2*": [{"step": "H2* → H2(g)", "values": "as above"}, {"step": "H2* → 2 H*", "values": "as above"}], "(Cp)*": [{"step": "(Cp)* → cyclo[CCHCHCHCH]* + H*", "values": "as above"}, {"step": "(Cp)* → CHCHCHCHCH*", "rev-vdW-DF2": [0.45, 1.62, -3.4, -0.5, 1.6], "r²SCAN+rVV10": [0.36, 1.63, -3.6, -0.6, 1.5], "optB88-vdW": [0.39, 1.65, -3.7, -0.7, 1.4], "RPBE": [0.47, 1.68, -4.0, -1.0, 1.1], "bonds_at_the_saddle": "C–C 2.28 Å", "log10_prefactor": 13.8}]}, "the_precursor_alone": {"about": "One dose and purge of the precursor on the clean face at 400 °C, in rev-vdW-DF2's simulation.", "gases_given_off_less_taken_up_per_nm2": {"NiCp2(g)": -2.2, "H2(g)": 1.7, "CpH(g)": 1.7, "C2H2(g)": 0.086}, "left_on_each_nm2": {"cyclo[CCCHCHCH]*": 2.6, "Si*": 2.6, "Ni*": 1.4, "CHCHCH*": 0.075}, "one_of_its_routes": "NiCp2(g) → Ni* + CpH(g) + cyclo[CCCHCHCH]* + 1/2 H2(g)", "steps": [{"step": "NiCp2(g) → NiCp2*", "values": "as above"}, {"step": "NiCp2* → Ni(cyclo[CCHCHCHCH])(Cp)* + H*", "values": "as above"}, {"step": "Ni(cyclo[CCHCHCHCH])(Cp)* → Ni(Cp)* + cyclo[CCHCHCHCH]*", "values": "as above"}, {"step": "Ni(Cp)* → Ni* + (Cp)*", "values": "as above"}, {"step": "cyclo[CCHCHCHCH]* → cyclo[CCCHCHCH]* + H*", "values": "as above"}, {"step": "(Cp)* + H* → CpH*", "values": "as above"}, {"step": "CpH* → CpH(g)", "values": "as above"}, {"step": "2 H* → H2*", "times": "1/2", "values": "as above"}, {"step": "H2* → H2(g)", "times": "1/2", "values": "as above"}]}, "by_thermodynamics": {"about": "Each reactant's most favourable overall reaction by itself or with the film, whatever its rate, among the calculated solids and this network's gases, by rev-vdW-DF2's free energy at 300 °C.", "NiCp2": {"reaction": "21 NiSi(s) + NiCp2(g) → 11 Ni2Si(s) + 10 SiC(s) + 5 H2(g)", "electronic energy, and free energy at 200, 300 and 400 °C with each gas at 1 bar, in eV": {"rev-vdW-DF2": [-5.18, -7.86, -8.22, -8.56], "r²SCAN+rVV10": [-6.18, -8.87, -9.23, -9.57], "optB88-vdW": [-5.91, -8.59, -8.95, -9.29], "RPBE": [-2.12, -4.8, -5.16, -5.5]}, "agreement": "The functionals agree on the sign at 300 °C, where they differ by up to 4.07 eV, or 52% of its mean size."}, "SiH4": {"reaction": "NiSi(s) + SiH4(g) → NiSi2(s) + 2 H2(g)", "electronic energy, and free energy at 200, 300 and 400 °C with each gas at 1 bar, in eV": {"rev-vdW-DF2": [-0.23, -0.75, -0.85, -0.95], "r²SCAN+rVV10": [-0.29, -0.81, -0.91, -1.01], "optB88-vdW": [-0.08, -0.61, -0.7, -0.8], "RPBE": [-0.02, -0.54, -0.64, -0.74]}, "agreement": "The functionals agree on the sign at 300 °C, where they differ by up to 0.27 eV, or 35% of its mean size."}, "H2": "none"}, "decomposition_in_the_gas": {"method": "Single points in Gaussian bases in our DFT code, on PBE0-D3(BJ) structures, for the single steps that a search with the learned potential OrbMol-v2 found likeliest. Saddles have transition-state theory's rates, and bonds that break without one a ceiling, from rejoining at every collision. The rates are for 10 Pa of the vapour in 100 Pa of N2, and are forward ones alone, so less is lost where the products rejoin. Surfaces, chains and routes of several steps aren't counted, and can be far faster. Against 5 measured rates of silanes' and aluminium alkyls' eliminations at high pressure, the rates were off by a mean factor of 18.1 in ωB97M-V, 19.8 in PBE0-D3(BJ) and 86.0 in r²SCAN-D4. As free-energy barriers, in ωB97M-V, 8 differences between them of over 0.2 eV (0.68 on average) were 29% off, and 100% had the right sign. So ωB97M-V missed our pass mark (tenfold, with differences under 50% off and 85% right in sign). No transition metal's rate was checked, nor the slowing at low pressure. These rates aren't in the simulation.", "NiCp2": {"fastest_at_400_°C": "NiCp2 → NiCp + Cp", "doubts": ["Some of these results are doubtful; see the notes after them."], "log10 of a ceiling on the calculated channels' forward rate per second at 200, 300 and 400 °C": {"ωB97M-V": [-16.3, -10.0, -5.5], "PBE0-D3(BJ)": [-17.3, -10.8, -6.2], "r²SCAN-D4": [-20.6, -13.5, -8.5], "ωB97M(2)": [-19.8, -12.8, -7.9], "CCSD(T)": [-20.6, -13.5, -8.5]}, "notes_on_the_results": {"doubts": ["ωB97M-V's energy of NiCp2 → NiCp + Cp is 38 kJ/mol below CCSD(T)'s 390 (both electronic), so the main value is unsure."]}}, "SiH4": {"fastest_at_400_°C": "SiH4 → SiH2 + H2", "doubts": ["This molecule is one of the check's. At 837 °C and high pressure, ωB97M-V's rate for single molecules is 7.4 times too slow."], "log10 of the calculated channels' forward rate per second at 200, 300 and 400 °C": {"ωB97M-V": [-13.9, -9.4, -6.3], "PBE0-D3(BJ)": [-14.8, -10.2, -6.9], "r²SCAN-D4": [-15.2, -10.5, -7.2], "ωB97M(2)": [-14.9, -10.2, -7.0], "CCSD(T)": [-14.4, -9.8, -6.7]}}, "H2": {"fastest_at_400_°C": "H2 → 2 H", "log10 of a ceiling on the calculated channels' forward rate per second at 200, 300 and 400 °C": {"ωB97M-V": [-39.8, -31.6, -25.8], "PBE0-D3(BJ)": [-38.0, -30.1, -24.5], "r²SCAN-D4": [-39.4, -31.3, -25.6], "ωB97M(2)": [-39.8, -31.6, -25.8], "CCSD(T)": [-40.2, -31.9, -26.1]}}}}, "simulated_growth": {"about": "Simulated every 25 °C. Growth is the metal's atoms a nm² in the last cycle, and counts from 0.15. It's unlimited, as in chemical vapour deposition, if it's over 30 or if a dose of the precursor by itself still deposits over a quarter as much after 200 to 1,900 s of it, on the shared steps, which lack any traps or routes that this cycle's add. That deposit may then still be changing, by tenfold or more. What one reactant deposits otherwise is named at about that share, and etching is a net loss of the metal. Such rates assume an endless supply of gas. Self-limited growth needn't be saturated, since the cycle may clear the residues that stop a reactant by itself. A window is where growth is self-limited, the metal's share of the deposit is within 9 at.% of the film's, the precursor doesn't go on depositing with its residues, and no foreign solid is named. One is named only if it's favoured at the end of every dose (in unlimited growth, of the precursor's), among the elements and the incomplete set of compounds, nearly all binary, that were calculated. The face also has to hold over one atom a nm² of each of its foreign elements, even if only in whole ligands, so a solid may be favoured within a window too. Of several, the one that gains most for each of its atoms is named, though another may be more stable. All four functionals put every checked deposition from a halide, a carbonyl or RuO4 too far uphill, by about half of its enthalpy's mean size, so a lack of growth, or etching, may be false even where they agree.", "doubt": "The precursor's carbon has no sink in the model's main runs, so any that stays shuts the face, and limits the growth by assumption. A lack of deposition by the precursor alone, or a window's upper end, is therefore no sign that it's stable. In the other limit, if its carbon can also become graphite with no barrier, which may be too easy, the precursor alone first goes on depositing at 525 °C in rev-vdW-DF2. Only bare C atoms and chains become graphite, so any other fragments can jam the face, and delay that by over 100 K.", "rev-vdW-DF2": {"outcomes": {"50 to 100 °C": "no growth of NiSi", "125 to 450 °C": "no growth of NiSi, with solid SiC favoured", "475 to 550 °C": "self-limited growth, off the film's composition, with solid SiC favoured", "575 to 650 °C": "self-limited growth, off the film's composition"}, "°C": [100, 150, 200, 250, 300, 350, 400], "Ni in a cycle": [0, 0, 0, 0, 0, 0.011, 0.036], "Si in a cycle": [0, 0, 0, 0, 0, 0.022, 0.073], "Ni from the precursor alone, with no sink for its carbon": [0, 0, 0, 0, 0, 0, 0], "Ni from the precursor alone, if its residues can form solids, and its carbon graphite, with no barrier": [0, 0, 0, 0, 0, 0, 0], "C left in broken ligands by its first dose": [7.5, 24, 26, 24, 18, 14, 13], "at_400_°C_where_the_cycles_give_no_growth": {"left_on_each_nm2": {"Si*": 13, "cyclo[CCCHCHCH]*": 2.5}, "most_limiting_step": "cyclo[CCHCHCHCH]* + H* → (Cp)*, in the dose and purge of H2. Its barrier on the bare face is 1.29 eV. Made ten times faster both ways, it raises the growth a few cycles later from 0.036 to 0.087, the most of 20 tried that pile up no residue. Over the last 20 of 200 more cycles the mean growth is 0.087 with that haste, and 0.036 without."}}, "r²SCAN+rVV10": {"outcomes": {"50 to 125 °C": "no growth of NiSi", "150 to 425 °C": "no growth of NiSi, with solid SiC favoured", "450 to 525 °C": "self-limited growth, off the film's composition, with solid SiC favoured", "550 to 650 °C": "self-limited growth, off the film's composition"}, "°C": [100, 150, 200, 250, 300, 350, 400], "Ni in a cycle": [0, 0, 0, 0, 0.0061, 0.022, 0.061], "Si in a cycle": [0.041, 0, 0, 0, 0.012, 0.044, 0.12], "Ni from the precursor alone, with no sink for its carbon": [0.013, 0, 0, 0, 0, 0, 0], "Ni from the precursor alone, if its residues can form solids, and its carbon graphite, with no barrier": [0.013, 0, 0, 0, 0, 0, 0], "still_changing_in_the_last_cycle": "75 °C", "C left in broken ligands by its first dose": [6.9, 17, 24, 21, 17, 13, 13], "at_400_°C_where_the_cycles_give_no_growth": {"left_on_each_nm2": {"Si*": 13, "cyclo[CCCHCHCH]*": 2.4, "C*": 0.2, "C2*": 0.069}, "most_limiting_step": "cyclo[CCHCHCHCH]* + H* → (Cp)*, in the dose and purge of H2. Its barrier on the bare face is 1.37 eV. Made ten times faster both ways, it raises the growth a few cycles later from 0.061 to 0.13, the most of 26 tried that pile up no residue. Over the last 20 of 200 more cycles the mean growth is 0.13 with that haste, and 0.061 without."}}, "optB88-vdW": {"outcomes": {"50 to 125 °C": "no growth of NiSi", "150 to 450 °C": "no growth of NiSi, with solid SiC favoured", "475 to 550 °C": "self-limited growth, off the film's composition, with solid SiC favoured", "575 to 650 °C": "self-limited growth, off the film's composition"}, "°C": [100, 150, 200, 250, 300, 350, 400], "Ni in a cycle": [0, 0, 0, 0, 0, 0, 0.01], "Si in a cycle": [0.045, 0, 0, 0, 0, 0, 0.02], "Ni from the precursor alone, with no sink for its carbon": [0, 0, 0, 0, 0, 0, 0], "Ni from the precursor alone, if its residues can form solids, and its carbon graphite, with no barrier": [0, 0, 0, 0, 0, 0, 0], "still_changing_in_the_last_cycle": "50 and 125 °C", "C left in broken ligands by its first dose": [8.6, 26, 26, 24, 19, 14, 13], "at_400_°C_where_the_cycles_give_no_growth": {"left_on_each_nm2": {"Si*": 13, "cyclo[CCCHCHCH]*": 2.6}, "most_limiting_step": "cyclo[CCHCHCHCH]* + H* → (Cp)*, in the dose and purge of H2. Its barrier on the bare face is 1.37 eV. Made ten times faster both ways, it raises the growth a few cycles later from 0.01 to 0.025, the most of 22 tried that pile up no residue. Over the last 20 of 200 more cycles the mean growth is 0.025 with that haste, and 0.01 without."}}, "RPBE": {"outcomes": {"50 to 650 °C": "no growth of NiSi"}, "°C": [100, 150, 200, 250, 300, 350, 400], "Ni in a cycle": [0, 0, 0.009, 0, 0, 0, 0], "Si in a cycle": [0, 0.0061, 0.011, 0.012, 0.044, 0, 0], "Ni from the precursor alone, with no sink for its carbon": [0, 0, 0, 0, 0, 0, 0], "Ni from the precursor alone, if its residues can form solids, and its carbon graphite, with no barrier": [0, 0, 0, 0, 0, 0, 0], "still_changing_in_the_last_cycle": "200 to 225 and 325 °C", "C left in broken ligands by its first dose": [0, 0, 0, 0, 0, 0, 0], "at_400_°C_where_the_cycles_give_no_growth": {"left_on_each_nm2": {"Si*": 13}, "most_limiting_step": "NiCp2* → Ni(cyclo[CCHCHCHCH])(Cp)* + H*, in the dose and purge of NiCp2. Its barrier on the bare face is 1.13 eV. Made ten times faster both ways, it raises the growth a few cycles later from 0.00028 to 0.0028, the most of 17 tried that pile up no residue. Over the last 20 of 200 more cycles the mean growth is 0.00061 with that haste, and 0.00027 without."}}, "rev-vdW-DF2, if every adsorbate crowds every other": {"50 to 125 °C": "no growth of NiSi", "150 to 175 °C": "no growth of NiSi, with solid SiC favoured", "200 to 450 °C": "no growth of NiSi, with solid C favoured", "475 °C": "no growth of NiSi, with solid SiC favoured", "500 to 525 °C": "self-limited growth, off the film's composition, with solid C favoured", "550 to 600 °C": "no growth of NiSi", "625 to 650 °C": "no growth of NiSi; the precursor by itself deposits more if its residues can form Ni3C (which is unstable to its elements at 300 °C, and so stands for an impure film)"}}, "one_simulated_cycle": {"about": "Cycle 6 of rev-vdW-DF2's simulation at 475 °C, on each nm². Only the largest amounts are given.", "doses": [{"dose": "NiCp2", "gases_given_off_less_taken_up": {"H2(g)": 0.33, "NiCp2(g)": -0.24, "CpH(g)": 0.077, "C2H2(g)": 0.026}, "left_after_its_purge": {"Si*": 12, "cyclo[CCCHCHCH]*": 2.5, "C2*": 0.15}, "change_in_solids": {"NiSi2(s)": 0.22, "NiSi(s)": 0.022}}, {"dose": "SiH4", "gases_given_off_less_taken_up": {"H2(g)": 0.95, "SiH4(g)": -0.49, "C2H2(g)": 0.028}, "left_after_its_purge": {"Si*": 13, "cyclo[CCCHCHCH]*": 2.5, "C2*": 0.13}, "change_in_solids": {"NiSi2(s)": 0.022, "NiSi(s)": -0.022}}, {"dose": "H2", "gases_given_off_less_taken_up": {"H2(g)": -1.0, "C2H4(g)": 0.62, "CpH(g)": 0.12, "C2H2(g)": 0.057}, "left_after_its_purge": {"Si*": 13, "cyclo[CCCHCHCH]*": 2.1, "C2*": 0.17, "C*": 0.098}, "change_in_solids": {}}]}, "simulated_window_up_to_400_°C": {"rev-vdW-DF2": "none", "r²SCAN+rVV10": "none", "optB88-vdW": "none", "RPBE": "none", "agreement": "No functional has one.", "rev-vdW-DF2, if every adsorbate crowds every other": "none"}}